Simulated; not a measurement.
{"formula": "Sm2Cu2In", "space_group": "P4/mbm", "property": "plasma frequency and Fermi velocity", "method": {"name": "r²SCAN", "program": "Our DFT code and BoltzTraP2 26.3.1", "known_error": "In our tests on 28 metals, its plasma frequencies missed the measured ones by 13% in the median and were mostly too high, most of all in the magnets Fe and FeSn, at 1.7 and 2.6 times the measured."}, "notes": ["BoltzTraP2 interpolated the bands from 1530 irreducible k-points. The sums over the Fermi surface are at 300 K, without spin–orbit coupling. The plasma frequency is Drude's, unscreened. All electrons are taken to have one mean free path λ, which isn't calculated. Correlations that make electrons heavier are left out.", "The remaining notes are on the crystal's structure and ground state.", "Sm is calculated as trivalent, with its 4f electrons held in the core, so their moment and levels are left out. Its PAW file is pslibrary's, regenerated with an added f projector that was set by agreement with VASP."], "structure": {"cell": {"a": 7.612, "c": 3.8}, "sites": [["Sm", "4g", 0.1752, 0.6752, 0], ["Cu", "4h", 0.3818, 0.8818, 0.5], ["In", "2b", 0, 0, 0.5]], "relaxed_in": "r²SCAN", "starting_structure": "a calculated one from the Open Quantum Materials Database"}, "values": {"plasma_frequency_eV": 3.54, "rms_fermi_velocity_1e5_m_per_s": 3.75, "resistivity_times_mean_free_path_1e-16_ohm_m2": 15.8, "lowest_plasma_frequency_eV": 3.06, "highest_plasma_frequency_eV": 4.35, "resistivity_times_mean_free_path_along_best_axis_1e-16_ohm_m2": 11.5, "resistivity_times_mean_free_path_along_worst_axis_1e-16_ohm_m2": 19.3}, "ground_state": {"method": "r²SCAN", "program": "our DFT code", "energy_above_hull_meV_per_atom": 0, "magnetic_order_without_4f_moments": "none"}, "notes_on_the_results": {"notes": ["The plasma frequency is 3.06 eV in the ab plane and 4.35 along c, with a root mean square of 3.54. On their own k-mesh, these sums have 0.75 states per eV and atom at the Fermi level.", "The resistivity times λ is 19.3 × 10⁻¹⁶ Ω m² in the ab plane and 11.5 along c, with a harmonic mean of 15.8."]}, "run_times": {"this_property": ["Our DFT code, r²SCAN single point with band energies (10 atoms, 192 k-points, bands at 48 k-points): 18 s on 4 vCPUs (AMD EPYC).", "Our DFT code, r²SCAN single point with band energies, 9 runs (10 atoms, 192 k-points): from 14 s (bands at 106 k-points) to 27 s (bands at 765 k-points) on 16 vCPUs (AMD EPYC), summing to 2.7 min.", "BoltzTraP2, band interpolation and Boltzmann transport, 5 runs (10 atoms, 8 bands): from 3 s (48 irreducible k-points) to 23 s (1,530 irreducible k-points) on 4 vCPUs (AMD EPYC), summing to 42 s.", "Together these used 47 vCPU-minutes."]}}